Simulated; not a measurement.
{"formula": "MoPd6Cu", "space_group": "P4/mmm", "property": "electric field gradients and quadrupole couplings", "method": {"name": "r²SCAN", "program": "our DFT code", "known_error": "In our tests on 74 crystals, 83 quadrupole couplings of various elements lay typically 10% from the measured ones, and within 25% four times in five, though small ones can be far off."}, "notes": ["The gradients are for atoms at rest. Vzz is the tensor's principal value of largest size. A coupling is the size of eQVzz/h, for the isotope's tabulated quadrupole moment Q (Stone, IAEA, INDC(NDS)-0833, 2021). A site's number counts its element's sites in the structure's order."], "caution": "Some of these results are doubtful; see the notes after them.", "values": {"sites": {"Mo": {"Vzz_1e21_V_per_m2": 1.67, "asymmetry": 0.0, "isotope": "95Mo", "quadrupole_coupling_size_MHz": 0.891, "highest_NQR_line_MHz": 0.267}, "Pd1": {"Vzz_1e21_V_per_m2": -7.92, "asymmetry": 0.0, "isotope": "105Pd", "quadrupole_coupling_size_MHz": 126, "highest_NQR_line_MHz": 37.9}, "Pd2": {"Vzz_1e21_V_per_m2": -0.7, "asymmetry": 0.0, "isotope": "105Pd", "quadrupole_coupling_size_MHz": 11.2, "highest_NQR_line_MHz": 3.36}, "Pd3": {"Vzz_1e21_V_per_m2": -5.85, "asymmetry": 0.15, "isotope": "105Pd", "quadrupole_coupling_size_MHz": 93.3, "highest_NQR_line_MHz": 27.9}, "Cu": {"Vzz_1e21_V_per_m2": 1.21, "asymmetry": 0.0, "Vzz_axis": "along c", "isotope": "63Cu", "quadrupole_coupling_size_MHz": 6.45, "highest_NQR_line_MHz": 3.22}}}, "structure": {"cell": {"a": 3.887, "c": 7.686}, "sites": [["Mo", "1a", 0, 0, 0], ["Pd", "1c", 0.5, 0.5, 0], ["Pd", "1d", 0.5, 0.5, 0.5], ["Pd", "4i", 0, 0.5, 0.2469], ["Cu", "1b", 0, 0, 0.5]], "relaxed_in": "r²SCAN", "starting_structure": "a calculated one from the Alexandria database"}, "ground_state": {"method": "r²SCAN", "program": "our DFT code", "energy_above_hull_meV_per_atom": 15, "magnetic_order": "none"}, "notes_on_the_results": {"notes": ["By Löwdin's projections, Cu's d orbitals hold 9.79 electrons, and dxy + dx²−y² − (dxz + dyz)/2 − dz² is +0.01, with z along the axis of Vzz. These counts move charge from anions to cations, so they compare only between sites with like neighbours, and to about 0.03 electron. A positive imbalance makes Vzz more positive, but uneven p orbitals, which aren't counted, often outweigh it.", "The gradient at Pd1, Pd2 and Pd3 is what is left of large parts that cancel. In our repeats of gradients over 0.3 × 10²¹ V/m² that passed our other checks, our DFT code's and VASP's sizes differed by over a quarter at 3 of 36 sites of Pd and 12 of 55 of Pt.", "At Mo, Pd1, Pd2 and Pd3, a coarser mesh of k-points may change the gradient by up to a quarter, or by 0.04 × 10²¹ V/m² where it is small.", "The remaining notes are on the crystal's structure and ground state.", "Another structure of this formula, one built by analogy with a form of TiPd₆Cu, in space group P4/mmm too but with its atoms arranged differently, lies 13 meV per atom below the crystal."]}, "run_times": {"this_property": ["Our DFT code, r²SCAN single point with electric field gradients (8 atoms, 3,388 k-points): 21 s on 16 vCPUs (AMD EPYC).", "Our DFT code, r²SCAN single point with electric field gradients (8 atoms, 1,536 k-points): 35 s on 4 vCPUs (AMD EPYC).", "Our DFT code, r²SCAN single point (8 atoms, 810 k-points): 29 s on 4 vCPUs (AMD EPYC).", "Together these used 9.9 vCPU-minutes."]}}